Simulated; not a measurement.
{"formula": "Ca5SiO4(AsO4)2", "space_group": "P2_12_12_1", "property": "refractive index and optical absorption", "method": {"name": "r²SCAN by independent particles, moved to HSE06's gap, without excitons, local fields, phonons or spin–orbit coupling", "program": "dft", "known_error": "In our tests on 54 crystals with direct gaps over 1.2 eV, it missed the refractive index measured below the gap by 3% on average, while Abbe numbers were about a quarter too high, and absorption near the edge was often only half the measured."}, "notes": ["The remaining notes are on the crystal's structure and ground state.", "The gap in r²SCAN is typically 20 to 30% too narrow, by our tests."], "values": {"refractive_index_at_long_wavelengths": 1.69, "electronic_permittivity": 2.87, "refractive_index_at_589_nm": 1.71, "refractive_index_at_589_nm_by_polarisation": {"along a": 1.71, "along b": 1.71, "along c": 1.72}, "birefringence_at_long_wavelengths": 0.014, "birefringence_at_589_nm": 0.014, "abbe_number": 57, "onset_of_direct_absorption_at_1_per_μm_eV": 6.29, "onset_above_band_gap_eV": 0.68, "onset_of_direct_absorption_at_10_per_μm_eV": 7.17, "direct_absorption_at_589_nm_per_μm": 0, "efficiency_of_an_ideal_solar_cell_0.5_μm_thick_by_direct_absorption_percent": 0.0}, "structure": {"cell": {"a": 6.807, "b": 10.293, "c": 15.708}, "sites": [["Ca", "4a", 0.0765, 0.1568, 0.3573], ["Ca", "4a", 0.0949, 0.172, 0.6485], ["Ca", "4a", 0.1129, 0.5683, 0.3373], ["Ca", "4a", 0.1225, 0.5646, 0.6557], ["Ca", "4a", 0.2044, 0.191, 0.9955], ["Si", "4a", 0.1006, 0.8647, 0.3229], ["As", "4a", 0.1049, 0.8739, 0.6788], ["As", "4a", 0.2232, 0.5788, 0.9957], ["O", "4a", 0.0235, 0.0916, 0.506], ["O", "4a", 0.0205, 0.7723, 0.4007], ["O", "4a", 0.0346, 0.7763, 0.5979], ["O", "4a", 0.0622, 0.4729, 0.2054], ["O", "4a", 0.069, 0.4831, 0.7941], ["O", "4a", 0.1567, 0.765, 0.2451], ["O", "4a", 0.1595, 0.7738, 0.7604], ["O", "4a", 0.1841, 0.5745, 0.4971], ["O", "4a", 0.1883, 0.3525, 0.4067], ["O", "4a", 0.2057, 0.3571, 0.5901], ["O", "4a", 0.2138, 0.0513, 0.8612], ["O", "4a", 0.2132, 0.0327, 0.1393]], "relaxed_in": "r²SCAN", "starting_structure": "a guess, made by putting other elements into another crystal's structure, and relaxing or resizing it with learned potentials"}, "ground_state": {"method": "r²SCAN", "program": "dft", "energy_above_hull_meV_per_atom": 0, "magnetic_order": "none"}, "notes_on_the_results": {"notes": ["Every transition is moved up by 1.14 eV, which makes the least direct gap 5.64 eV, as in HSE06. The band gap in HSE06 is 5.61 eV, and without phonons nothing is absorbed between the two.", "The transition across r²SCAN's least direct gap, at Γ, is weak: its Kane energy 2|p|²/m is 0.05 eV, as a mean over polarisations (0.06 along a, 0.02 along b and 0.06 along c). That is summed over the 4 transitions within about 0.03 eV of the lowest. The first transition at that point whose mean Kane energy is 1 eV or more lies 0.64 eV higher.", "Direct absorption that is under 1 per μm, but can still matter in a thick piece, begins at the least direct gap of 5.64 eV.", "The polarisations' onsets lie close together: their spread, from where one reaches 1 per μm to where all do, is 0.06 eV.", "Up to 13 eV, the mean ε₂, smoothed by 0.1 eV, has a peak of 3.9 at 9.5 eV.", "The onsets share the error of HSE06's gap. In our tests on crystals other than halides to which it gave 4 to 6 eV, HSE06 missed 14 measured band gaps by 0.4 eV on average, nearly always too narrow, and 28 edges of absorption by as much, either way."]}, "run_times": {"this_property": ["HSE06 single point with band energies (80 atoms, 6 k-points, bands at 6 k-points): 2.1 min on 32 vCPUs (Intel Xeon).", "r²SCAN single point with independent-particle optics (80 atoms, 16 k-points, 647 bands, k·p interpolation between the k-points): 3.3 min on 16 vCPUs (Intel Xeon).", "r²SCAN single point with independent-particle optics (80 atoms, 16 k-points, 1 k-point for the optics, 248 empty bands): 3.3 min on 16 vCPUs (Intel Xeon).", "Together these used 2.9 vCPU-hours."]}}